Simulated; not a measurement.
{"formula": "CaZn2Ge2", "space_group": "P4/nmm", "property": "Bader charges", "method": {"name": "r²SCAN, with Bader's analysis of the density", "program": "our DFT code", "known_error": "In our tests on over 100 crystals, our DFT code's and VASP's mean charges of an element differed by 0.01 e in the median, and by about 0.3 e at most, in perchlorates, where our DFT code's match a calculation with all the electrons."}, "notes": ["Sites are numbered by element in the order of the structure's list, and are given only where an element's atoms differ by 0.05 e or more.", "A Bader charge is not an oxidation state: in a salt it's usually smaller, and in an alloy it also counts how the atoms share the space.", "Our own script averages the atoms' charges, and gives any maximum of the density on a bond between two like atoms of a non-metal or metalloid to those atoms.", "Electrons between the atoms, as in an electride, count as an atom's unless the density has a maximum there."], "structure": {"origin_choice": 2, "cell": {"a": 4.244, "c": 10.61}, "sites": [["Ca", "2c", 0.25, 0.25, 0.2487], ["Zn", "2a", 0.75, 0.25, 0], ["Zn", "2c", 0.25, 0.25, 0.6357], ["Ge", "2b", 0.75, 0.25, 0.5], ["Ge", "2c", 0.25, 0.25, 0.8631]], "relaxed_in": "r²SCAN", "starting_structure": "a calculated one from the Alexandria database"}, "values": {"mean_charges_e": {"Ca": 1.42, "Zn": 0.07, "Ge": -0.78}, "charges_of_unlike_sites_e": {"Zn1": 0.17, "Zn2": -0.03, "Ge1": -0.54, "Ge2": -1.03}, "mean_basin_volumes_Å3": {"Ca": 14.5, "Zn": 16.4, "Ge": 24.1}}, "ground_state": {"method": "r²SCAN", "program": "our DFT code", "energy_above_hull_meV_per_atom": 17, "magnetic_order": "none"}, "run_times": {"this_property": ["Our DFT code, r²SCAN single point with Bader charges (10 atoms, 432 k-points): 20 s on 4 vCPUs (AMD EPYC)."]}}